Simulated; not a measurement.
{"formula": "LaZn9Ga3", "space_group": "C2/m", "property": "orbital make-up of the electronic states", "method": {"name": "r²SCAN, with Löwdin's projections of the states", "program": "our DFT code", "known_error": "In our tests on 61 crystals, our DFT code and VASP agreed within 0.05 eV on a centre and 1 point on a share nine times in ten, but another choice of orbitals often changes a share by 10 to 60% of itself, and typically moves a centre by 0.1 eV, or by 0.3 for an early metal's d and 0.7 for a metal's p."}, "notes": ["Our DFT code projects the states on free atoms' orbitals, made orthogonal by Löwdin's method, and our own script averages over energy, so counts and shares are approximate.", "A shell's centre is the mean energy of the middle 80% of its filled states, over all its element's atoms, and its marks are the means around their 10% and 90% points. Its count includes its share of the bonds, so a formally empty shell has one too.", "In our tests against measurement (in arXiv:1505.05245 and arXiv:2007.11150), r²SCAN put the d states of Zn and Cd 1.6 to 3.2 eV too high.", "Energies are from the Fermi level, and states are counted down to −12 eV, or −17 for La 5d, Zn 3d, Ga 4s and Ga 4p. A shell may have gaps between its marks, so its centre is a mean and needn't be a level. Weight in a distant band can pull a mark far out, and the centre too.", "Densities of states are of both spins, and are converged to about 5%, except beside narrow peaks and in dips. Those at the Fermi level are averaged over about 0.1 eV, so beside a steep edge they take in its tail.", "The d shell of La is wide enough to take in part of the neighbours' states, so its weight in the filled states and at the Fermi level can be too high.", "The f shell of La is empty in the free atom, so its count is mixed in from other states, and its weight in the filled states and at the Fermi level depends much on the projection."], "caution": "Some of these results are doubtful; see the notes after them.", "values": {"filled_shells": {"La 5d": {"electrons_per_atom": 3.0, "centre_eV": -2.5, "lower_mark_eV": -7.2, "upper_mark_eV": -0.5}, "La 4f": {"electrons_per_atom": 0.2, "centre_eV": -1.51, "lower_mark_eV": -5.8, "upper_mark_eV": -0.2}, "Zn 3d": {"electrons_per_atom": 10.0, "centre_eV": -7.9, "lower_mark_eV": -8.5, "upper_mark_eV": -7.4}, "Ga 4s": {"electrons_per_atom": 1.4, "centre_eV": -6.87, "lower_mark_eV": -10.3, "upper_mark_eV": -2.0}, "Ga 4p": {"electrons_per_atom": 3.1, "centre_eV": -3.95, "lower_mark_eV": -8.4, "upper_mark_eV": -0.9}}, "states_at_the_fermi_level_per_eV_per_atom": 0.24, "mean_states_per_eV_per_atom_in_ranges_from_the_fermi_level": {"−1.5 to 0 eV": 0.28, "−0.3 to 0 eV": 0.25, "0 to 0.3 eV": 0.26, "0 to 1.5 eV": 0.33}, "shares_at_the_fermi_level_percent": {"Ga 4p": 23, "La 5d": 16, "Ga 4s": 7, "La 4f": 4, "Zn 3d": 2, "the rest": 47}, "states_at_the_fermi_level_per_eV_per_atom_of_its_element": {"La 5d": 0.51, "La 4f": 0.14, "Zn 3d": 0.008, "Ga 4s": 0.074, "Ga 4p": 0.24}}, "structure": {"cell": {"a": 5.5, "b": 12.439, "c": 6.763, "beta": 112.05}, "sites": [["La", "2a", 0, 0, 0], ["Zn", "2d", 0, 0.5, 0.5], ["Zn", "8j", 0.1102, 0.3902, 0.2222], ["Zn", "8j", 0.2138, 0.1786, 0.3634], ["Ga", "2c", 0, 0, 0.5], ["Ga", "4e", 0.25, 0.25, 0]], "relaxed_in": "r²SCAN", "starting_structure": "a calculated one from the Alexandria database"}, "ground_state": {"method": "r²SCAN", "program": "our DFT code", "energy_above_hull_meV_per_atom": 85, "magnetic_order": "none"}, "notes_on_the_results": {"notes": ["Within 1.5 eV of the Fermi level the density of states, per eV and atom and averaged over about 0.1 eV, is highest (0.43) at the upper end of that range. Within 1.5 eV of the Fermi level it is lowest (0.21) at −0.75 eV.", "The rest of the states lies in shells that aren't named, such as most elements' outer s, or in no orbital, as between the atoms. At the Fermi level it is so large that the named shells are a poor description. Most metals' empty p shells aren't projected on, so their neighbours' counts and shares take in part of that weight."]}, "run_times": {"this_property": ["Our DFT code, r²SCAN single point with density of states (13 atoms, 384 k-points, 2,156-point k-mesh for the density of states): 83 s on 16 vCPUs (AMD EPYC)."]}}